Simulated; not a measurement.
{"fragment": "Al(N(CH3)2)", "formula": "AlC2H6N", "face": "θ-CuAl₂(101)", "about": "Part of a network of reactions for the thermal atomic layer deposition of CuAl2 on itself. The slab was cut from the crystal at rev-vdW-DF2's lattice (a = 6.044, c = 4.870 Å), and is 6.3 Å thick, with its lowest 42% of atoms held and Al and Cu outermost. In rev-vdW-DF2 its surface energy is 20% above that of the lowest face that was tried, (001), at chemical potentials midway between those of the film's equilibria with its two neighbouring solids. In rev-vdW-DF2's tests of this slab with Cl, CO and an adatom, a finer k-mesh than the energies' moved an energy of adsorption by up to 0.03 eV (2.5%), a wider cell (where the site was the same) by 0.01 eV (1.1%), and more held layers by 0.11 eV (10.4%), where the percentages are of those energies' mean size. By rev-vdW-DF2's static energies this ending would take up more Al even at the film's Al-poor limit, so a lone fragment here binds to a face that would probably be partly covered. The film is taken to be this form of the crystal, though it may grow in another, or be amorphous.", "method": "Plane-wave PAW DFT. rev-vdW-DF2 made the structures and vibrations, from starts that learned potentials proposed, and r²SCAN+rVV10, optB88-vdW and RPBE are single points on those structures. optB88-vdW is close kin to rev-vdW-DF2, so their agreement shows little, and RPBE has no dispersion, so it binds large fragments too weakly. A star marks what is adsorbed. Each fragment is alone in its cell on a clean face, where a film that grows is crowded and rough. Energies are electronic, with no zero-point energy unless they say so. The slab is Al48Cu24, with its lowest 30 atoms held, in a cell of 1.41 nm² by 25 Å, with a dipole correction. Its k-mesh is 2×2 shifted for structures and 3×3 shifted for energies, which are extrapolated from a Gaussian smearing of 0.2 eV. Each energy had a search for lower electronic states. rev-vdW-DF2's also tested for a magnet, and the other methods have spin only where it found one. Free molecules and solids were relaxed in rev-vdW-DF2 too, in cells and meshes of their own, and each method has one cutoff for them and the slab. Atoms count as bonded within 1.22 times the sum of their covalent radii plus 0.1 Å, and hollows of different stacking aren't told apart. Wavenumbers are with the slab held still, so by the reduced mass the stretch of a bond to one of its atoms is too low, by up to about half where that atom is much the lighter.", "search": "The learned potential PET-MAD relaxed 112 starts, which were made by docking it at random sites. It then tried 64 changes to the lowest. Another learned potential relaxed 144 more starts. DFT relaxed 4 of the proposed structures.", "known_errors": ["Against 9 binding energies of H, O and small molecules on Ru, Rh and Ir, derived from measurements, the mean absolute error was 0.33 eV (29% of the mean size) in rev-vdW-DF2, 0.49 (43%) in r²SCAN+rVV10, 0.33 (29%) in optB88-vdW and 0.29 (25%) in RPBE. In rev-vdW-DF2, all of them were too strong. RPBE's error is mostly that of NH₃ and two alkanes, which it binds too weakly or not at all. In rev-vdW-DF2, 7 differences between them of over 0.2 eV (0.61 on average) were 25% off, and 100% had the right sign. So rev-vdW-DF2 missed our pass mark (0.2 eV and 25%, with differences under 50% off and 85% right in sign). Trends between faces are barely tested. No measured case had a halogen, a precursor or a large ligand, or was on Mo or a compound.", "In all 26 whole reactions that were checked against tabulated enthalpies (of metal halides, carbonyls and RuO₄), all four methods put the way from the gaseous precursor to the film too far uphill, by a mean 1.6 to 1.9 eV a molecule (47% to 57% of the mean size). Their spread doesn't show this error, and how it's shared among the steps is unknown.", "A random 75 early fragments were searched again, about three times as hard and from another seed. In rev-vdW-DF2 that found a state over 0.1 eV lower (3% of a mean formation energy) in 6 of them, by at most 0.8 eV. The larger ones among them had had about 50 to 65 starts on PET-MAD, where later ones have 112."], "formation_energy_eV": {"reaction": "Al(solid) + 2 CH4(g) + NH3(g) → Al(N(CH3)2)* + 2.5 H2(g)", "rev-vdW-DF2": 0.82, "r²SCAN+rVV10": 0.88, "optB88-vdW": 0.74, "RPBE": 1.88, "range": "1.14 eV, 106% of their mean size (0.14 eV without RPBE)", "signs": "agree"}, "in_rev-vdW-DF2": {"bonded": "Al to 5 Al and 1 Cu; N to 1 Al", "bonds_to_the_slab_Å": {"Al1–Cu(s)": [2.41], "Al1–Al(s)": [2.67, 2.69, 2.76, 2.93, 3.07], "N6–Al(s)": [2.06]}, "own_bonds_Å": {"Al1–N6": 1.95, "C2–N6": 1.49, "N6–C7": 1.49}, "bader_charge_e": -0.06, "bader_charges_e": {"Al1": 0.85, "C2": 0.27, "N6": -1.53, "C7": 0.28}, "work_function_eV": {"clean": 4.6, "with_it": 3.95}, "d_band_centre_of_the_bonded_atoms_when_clean_eV": -3.3, "largest_move_of_a_slab_atom_Å": 0.39, "poses_and_their_eV_above_it_on_the_structures_mesh": [["Al to 5 Al and 1 Cu; N to 1 Al", 0.0], ["Al to 5 Al and 1 Cu; N to 1 Al", 0.17], ["Al to 5 Al and 1 Cu", 0.28]], "structure_Å": "Al1 0.00 0.00 0.69; C2 -2.04 -0.39 2.68; H3 -2.63 0.35 2.12; H4 -1.44 0.13 3.44; H5 -2.74 -1.07 3.18; N6 -1.16 -1.16 1.75; C7 -0.42 -2.17 2.55; H8 0.20 -2.80 1.90; H9 -1.14 -2.84 3.07; H10 0.22 -1.69 3.31; Al(s) 0.19 0.04 -1.99; Al(s) 1.25 -2.38 -0.79; Al(s) -1.82 1.54 -0.70; Cu(s) 2.23 -0.05 -0.23; Al(s) -2.17 -1.87 0.11; Al(s) 1.09 2.33 -0.03"}, "run_times": ["a search for a fragment's poses with the learned potential PET-MAD (82 atoms): 578 s on 16 vCPUs (AMD EPYC).", "relaxations with a learned potential, and not DFT (82 atoms): 10 s on one shared H100.", "rev-vdW-DF2 relaxation of a slab, 5 runs (72 to 82 atoms): 53 to 174 s each on 16 vCPUs (AMD EPYC, Intel Xeon).", "rev-vdW-DF2 single point on a slab, with a search for lower electronic states, 3 runs (72 to 82 atoms): 18 to 802 s each on 16 vCPUs (AMD EPYC, Intel Xeon).", "r²SCAN+rVV10 single point on a slab, with a search for lower electronic states, 2 runs (72 to 82 atoms): 146 to 322 s each on 16 vCPUs (AMD EPYC, Intel Xeon).", "optB88-vdW single point on a slab, with a search for lower electronic states, 2 runs (72 to 82 atoms): 32 to 51 s each on 16 vCPUs (AMD EPYC, Intel Xeon).", "RPBE single point on a slab, with a search for lower electronic states, 2 runs (72 to 82 atoms): 27 to 131 s each on 16 vCPUs (AMD EPYC, Intel Xeon).", "rev-vdW-DF2 force constants of an adsorbate by finite differences in the DFT code, 2 runs (82 atoms): 617 to 811 s each on 16 vCPUs (AMD EPYC, Intel Xeon)."]}